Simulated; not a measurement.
{"formula": "CsZnAlAs2", "space_group": "Cmme", "property": "effective masses", "method": {"name": "r²SCAN+rVV10 without spin–orbit coupling or phonons, as the bare bands' conductivity masses, averaged over each edge's carriers at 300 K", "program": "The DFT code and BoltzTraP2 26.3.1", "known_error": "In our tests against HSE06 with spin–orbit coupling, r²SCAN's mean masses were 8% off for the electrons of 12 semiconductors and 13% off for the holes of nine, which were mostly too light."}, "notes": ["A carrier's mass is the harmonic mean over directions.", "The distance to the next band is the least at one k-point, among the states within 0.1 eV of the edge.", "Coordinates of k are in the reciprocal axes of the conventional cell.", "The remaining notes are on the crystal's structure and ground state.", "The gap in r²SCAN+rVV10 is typically 20 to 30% too narrow, by our tests."], "structure": {"cell": {"a": 6.164, "b": 14.785, "c": 6.17}, "sites": [["Cs", "4g", 0, 0.25, 0.2342], ["Zn", "4c", 0, 0, 0], ["Al", "4b", 0.25, 0, 0.5], ["As", "8m", 0, 0.1002, 0.7121]], "relaxed_in": "r²SCAN+rVV10", "starting_structure": "a calculated one from the Alexandria database"}, "values": {"electron_mass_mₑ": 0.35, "electron_masses_by_direction_mₑ": {"along c": 0.24, "along a": 0.25, "along b": 2.0}, "electron_density_of_states_mass_mₑ": 0.62, "effective_density_of_conduction_states_at_300_K_per_cm3": 1.2e+19, "conduction_bottom_at": "zone-boundary point k = (0, 1, 0)", "distance_to_the_next_conduction_band_eV": 0.0, "hole_mass_mₑ": 0.78, "hole_masses_by_direction_mₑ": {"along a": 0.32, "along c": 2.2, "along b": 3.8}, "hole_density_of_states_mass_mₑ": 1.2, "effective_density_of_valence_states_at_300_K_per_cm3": 3.4e+19, "valence_top_at": "Γ", "distance_to_the_next_valence_band_eV": 0.36}, "ground_state": {"method": "r²SCAN+rVV10", "program": "dft", "energy_above_hull_meV_per_atom": 70, "magnetic_order": "none"}, "notes_on_the_results": {"notes": ["The remaining notes are on the crystal's structure and ground state.", "The crystal lies 70 meV per atom above another structure of this formula, one from our own calculations in space group I-4m2."]}, "run_times": {"this_property": ["r²SCAN+rVV10 single point with band energies (10 atoms, 36 k-points, bands at 42 k-points): 16 s on 4 vCPUs (AMD EPYC).", "r²SCAN+rVV10 single point with band energies, 5 runs (10 atoms, 36 k-points): from 9 s (bands at 251 k-points) to 14 s (bands at 320 k-points) on 16 vCPUs (AMD EPYC), summing to 58 s.", "BoltzTraP2, band interpolation and Boltzmann transport (10 atoms, 4 bands, 726 irreducible k-points): 18 s on 4 vCPUs (Intel Xeon).", "Together these used 18 vCPU-minutes."]}}